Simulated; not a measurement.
{"formula": "SrZr(PO4)2", "space_group": "P-1", "property": "point defect", "of": {"defect": "N on O's site", "site": ["O", "2i", 0.192, 0.4175, 0.9663]}, "method": {"name": "HSE06 supercell at one k-point, with the atoms held where r²SCAN left them after a search in PBEsol, and corrected for its size", "program": "VASP 6.6.1, with our DFT code for the band gap and the permittivities, our DFT code for the search for higher spins, and pydefect 0.10.1 for the correction"}, "notes": ["Only the nearest neighbours are listed, so longer bonds may be left out.", "The remaining notes are on the crystal's structure and ground state.", "The gap in r²SCAN is typically 20 to 30% too narrow, by our tests."], "caution": "Some of these results are doubtful; see the notes after them.", "structure": {"cell": {"a": 5.143, "b": 7.753, "c": 7.911, "alpha": 92.6, "beta": 95.97, "gamma": 90.35}, "sites": [["Sr", "2i", 0.1988, 0.0241, 0.2705], ["Zr", "2i", 0.1614, 0.5268, 0.2224], ["P", "2i", 0.2847, 0.2492, 0.872], ["P", "2i", 0.2995, 0.7098, 0.6251], ["O", "2i", 0.0617, 0.6858, 0.7281], ["O", "2i", 0.0878, 0.2574, 0.7091], ["O", "2i", 0.192, 0.4175, 0.9663], ["O", "2i", 0.2387, 0.0872, 0.961], ["O", "2i", 0.2697, 0.5803, 0.4732], ["O", "2i", 0.3105, 0.8971, 0.5778], ["O", "2i", 0.4301, 0.7266, 0.1679], ["O", "2i", 0.4518, 0.3335, 0.2594]], "relaxed_in": "r²SCAN", "starting_structure": "a calculated one from the Materials Project"}, "values": {"host_band_gap_eV": 6.1, "stable_charges": null, "transition_levels": [{"charges": "+3/+2", "above_valence_band_eV": null, "below_conduction_band_eV": null}, {"charges": "+2/0", "above_valence_band_eV": null, "below_conduction_band_eV": null}, {"charges": "0/-1", "above_valence_band_eV": 2.08, "below_conduction_band_eV": 4.01}]}, "ground_state": {"method": "r²SCAN", "program": "our DFT code", "energy_above_hull_meV_per_atom": 5, "magnetic_order": "none"}, "notes_on_the_results": {"notes": ["Charges from +3 to −1 were calculated, in a supercell of 96 atoms whose images lie 10.8 Å apart. There, at one mean-value k-point, away from Γ, VASP relaxed 19 defect structures with PBEsol, and then, with r²SCAN, the best at each charge that the defect held. A relaxation stops, often at its first step in the second functional, once it is predicted to gain under 4 meV more in the first or 8 meV in the second, and that gain is counted. One that runs out of steps may have up to 50 meV left. The size correction (after Kumagai and Oba) uses a static permittivity of 8.6 to 11.8 by axis. Of three sites it is on the one that is lowest at a charge of −1, by 0.41 and 1.01 eV in PBEsol. Its other charges were started only there, and on another site its levels may differ. Of the eight sites that O has, only three were calculated.", "VASP then ran HSE06 on five of the defect's structures and on the perfect cell, with the atoms held. Those are the states that were stable in r²SCAN or might become so, and the hybrid hasn't tested any other charge. The valence-band top is the perfect cell's highest level, moved by r²SCAN's step from its k-point to the true top, and the gap of 6.1 eV is HSE06's by our DFT code.", "The study in r²SCAN has these doubts. The closed shell at a charge of +1 came out unstable beside a stable open one, from whose structure it wasn't started. So a lower form or spin of it may have been missed, and its energy and levels aren't settled. The hybrid ran only on its structures, so a level beside a charge of +1 isn't settled here either.", "The level (+2/0) isn't settled, and came out 1.66 eV above the valence-band top and 4.43 eV below the conduction-band bottom. It takes more than one electron at once (negative U), and there the charge +1 lies 0.46 eV higher. (0/−1) lies 2.08 eV above the valence-band top and 4.01 eV below the conduction-band bottom.", "At a charge of −1, it has 1 P at 1.59 Å and 2 Zr at 2.08 to 2.18 Å, where O had 1 P at 1.57 Å and 2 Zr at 2.18 to 2.29 Å. At a charge of 0, with one unpaired electron and 72% of the atoms' spin on one N, it has 1 P at 1.63 Å and 2 Zr at 2.23 to 2.31 Å, where O had 1 P at 1.57 Å and 2 Zr at 2.18 to 2.29 Å. At a charge of +2, with one unpaired electron and 89% of the atoms' spin on one N and one O, it has 1 O at 1.31 Å, 1 P at 1.68 Å and 1 Zr at 2.29 Å, where O had 1 P at 1.57 Å and 2 Zr at 2.18 to 2.29 Å (of which 1 Zr is now 3.01 Å away), and one P atom has moved 1.4 Å off its site. At a charge of +3, it has 1 O at 1.23 Å and 1 P at 1.74 Å, where O had 1 P at 1.57 Å and 2 Zr at 2.18 to 2.29 Å (of which 2 Zr are now 2.41 to 3.13 Å away), and lies 0.3 Å off the site, and one P atom has moved 1.4 Å off its site.", "Where a closed shell's last filled and first empty orbitals lay close in energy and were at least partly localised, our DFT code relaxed it in r²SCAN both without spin and as a triplet. For the charge of +3, where they lay 0.76 eV apart, the triplet lies 0.36 eV higher than the closed shell. Our DFT code then ran HSE06 on both spins, each held at its own structure in r²SCAN. In HSE06 the triplet at +3 is 0.45 eV higher than the closed shell. No state with opposed spins and no net moment was sought.", "At a charge of +3, HSE06 leaves a force of 1.5 eV/Å, net of any in the perfect cell, on an atom, so that state might gain up to some tenths of an eV by relaxing.", "In the study in r²SCAN, the last hole at a charge of +3 is bound hardly more deeply, if at all, than one that traps itself in the perfect crystal, which gains 1.15 eV with its self-interaction avoided. So it may belong or pass to the host, and that charge may not be stable. HSE06 often makes so wide a gap too narrow, by a few tenths of an eV or, in the widest, by over 2 eV, so levels may lie further from one edge or both than is given, and one just inside the true gap may be missed.", "With two or more holes, this defect may have a lower structure than the search found, since the atoms around it can then bond or move in more ways than were tried. So the values that this is likeliest to change aren't given, and the others are for the structures that were found."], "on_the_method": {"known_error": "Only two deep acceptors' levels were checked, which were 0.06 and 0.13 eV deeper than measured."}}, "run_times": {"this_property": ["Our DFT code, r²SCAN single point (24 atoms, 36 k-points): 18 s on 4 vCPUs (Intel Xeon).", "Our DFT code, HSE06 single point with band energies (24 atoms, 16 k-points, bands at 2 k-points): 95 s on 16 vCPUs (AMD EPYC).", "Our DFT code, r²SCAN single point with band energies (24 atoms, 64 k-points, bands at 4 k-points): 11 s on 16 vCPUs (AMD EPYC).", "Our DFT code, r²SCAN DFPT Γ-point phonons, permittivity and Born charges with their ground state (24 atoms, 36 k-points, further k-points of its own for the field's response): 63 s on 16 vCPUs (AMD EPYC).", "pydefect, finite-size charge corrections, 27 runs: 2 to 3 s each on 4 vCPUs, summing to 63 s.", "Our DFT code, r²SCAN relaxation of a supercell's atoms, to compare its spins, 2 runs (96 atoms, 1 k-point): 1.7 min (3 steps) and 7.3 min (spin-polarised, 6 steps) on 4 vCPUs (Intel Xeon).", "Our DFT code, HSE06 single point of a supercell, to compare its spins, 2 runs (96 atoms, 1 k-point): 6.8 min and 13 min (spin-polarised) on 4 vCPUs (Intel Xeon).", "Its runs, timed or not, include those on the perfect crystal, and the semilocal search for the defect's structures."]}}